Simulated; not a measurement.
{"formula": "Zr4CoCuAs2", "space_group": "Pm", "property": "orbital make-up of the electronic states", "method": {"name": "r²SCAN, with Löwdin's projections of the states", "program": "our DFT code", "known_error": "In our tests on 61 crystals, our DFT code and VASP agreed within 0.05 eV on a centre and 1 point on a share nine times in ten, but another choice of orbitals often changes a share by 10 to 60% of itself, and typically moves a centre by 0.1 eV, or by 0.3 for an early metal's d and 0.7 for a metal's p."}, "notes": ["Our DFT code projects the states on free atoms' orbitals, made orthogonal by Löwdin's method, and our own script averages over energy, so counts and shares are approximate.", "A shell's centre is the mean energy of the middle 80% of its filled states, over all its element's atoms, and its marks are the means around their 10% and 90% points. Its count includes its share of the bonds, so a formally empty shell has one too.", "Energies are from the Fermi level, and states are counted down to −12 eV, or −17 for Zr 4d, As 4s and As 4p. A shell may have gaps between its marks, so its centre is a mean and needn't be a level. Weight in a distant band can pull a mark far out, and the centre too.", "Densities of states are of both spins, and are converged to about 5%, except beside narrow peaks and in dips. Those at the Fermi level are averaged over about 0.1 eV, so beside a steep edge they take in its tail.", "The rest of the states lies in shells that aren't named, such as most elements' outer s, or in no orbital, as between the atoms. Most metals' empty p shells aren't projected on, so their neighbours' counts and shares take in part of that weight.", "The remaining notes are on the crystal's structure and ground state.", "r²SCAN puts the magnetic metals Cr, Fe and Co too low in energy beside many of their compounds, so one that has been made can seem unstable, most of all where that element is among its competing phases."], "caution": "The crystal's structure or ground state is in some doubt; see the notes after the results.", "values": {"filled_shells": {"Zr 4d": {"electrons_per_atom": 3.2, "centre_eV": -2.06, "lower_mark_eV": -5.6, "upper_mark_eV": -0.4}, "Co 3d": {"electrons_per_atom": 7.8, "centre_eV": -2.12, "lower_mark_eV": -3.6, "upper_mark_eV": -0.9}, "Cu 3d": {"electrons_per_atom": 9.6, "centre_eV": -3.67, "lower_mark_eV": -4.6, "upper_mark_eV": -2.6}, "As 4s": {"electrons_per_atom": 1.5, "centre_eV": -12.06, "lower_mark_eV": -12.5, "upper_mark_eV": -8.5}, "As 4p": {"electrons_per_atom": 3.8, "centre_eV": -4.15, "lower_mark_eV": -5.9, "upper_mark_eV": -1.6}}, "states_at_the_fermi_level_per_eV_per_atom": 0.59, "mean_states_per_eV_per_atom_in_ranges_from_the_fermi_level": {"−1.5 to 0 eV": 0.8, "−0.3 to 0 eV": 0.58, "0 to 0.3 eV": 0.59, "0 to 1.5 eV": 0.54}, "shares_at_the_fermi_level_percent": {"Zr 4d": 69, "Co 3d": 14, "As 4p": 3, "Cu 3d": 3, "the rest": 10}, "states_at_the_fermi_level_per_eV_per_atom_of_its_element": {"Zr 4d": 0.82, "Co 3d": 0.65, "Cu 3d": 0.16, "As 4s": 0.009, "As 4p": 0.08}}, "structure": {"cell": {"a": 5.346, "b": 3.722, "c": 7.639, "beta": 109.75}, "sites": [["Zr", "1a", 0, 0, 0], ["Zr", "1a", 0.4884, 0, 0.5035], ["Zr", "1b", 0.0742, 0.5, 0.6571], ["Zr", "1b", 0.5511, 0.5, 0.1349], ["Co", "1a", 0.4056, 0, 0.8729], ["Cu", "1b", 0.1441, 0.5, 0.2833], ["As", "1a", 0.913, 0, 0.3661], ["As", "1b", 0.6417, 0.5, 0.7847]], "relaxed_in": "r²SCAN", "starting_structure": "a calculated one from the Open Quantum Materials Database"}, "ground_state": {"method": "r²SCAN", "program": "our DFT code", "energy_above_hull_meV_per_atom": 29, "magnetic_order": "antiferromagnetic"}, "notes_on_the_results": {"notes": ["Within 1.5 eV of the Fermi level the density of states, per eV and atom and averaged over about 0.1 eV, is highest (1.22) at the lower end of that range. Within 1.5 eV of the Fermi level it is lowest (0.40) at +1.35 eV.", "The remaining notes are on the crystal's structure and ground state.", "Only some starts reach its moments, and DFT often gives such a metal moments that the real one lacks, so this one's may not be real."]}, "run_times": {"this_property": ["Our DFT code, r²SCAN single point with density of states (16 atoms, 180 k-points, 1,089-point k-mesh for the density of states, spin-polarised): 3.2 min on 16 vCPUs (AMD EPYC)."]}}